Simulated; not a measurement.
{"formula": "Ag2BeGeS4", "space_group": "I-4", "property": "point defect", "of": {"defect": "Er on Ag's site", "site": ["Ag", "2c", 0, 0.5, 0.25]}, "method": {"name": "HSE06 supercell at one k-point, with the atoms held where r²SCAN left them after a search in PBEsol, and corrected for its size, with the 4f electrons of Er held in the core, as many as Er³⁺ has", "program": "VASP 6.6.1, with our DFT code for the band gap and the permittivities, and pydefect 0.10.1 for the correction", "known_error": "This sort of defect wasn't checked systematically, but donors' levels deeper than 0.1 eV were 0.3 eV from measured ones on average, and anion vacancies' 0.5 eV; any level at which the 4f shell of Er gains or loses an electron is missing, and so is any charge that needs one."}, "notes": ["Only the nearest neighbours are listed, so longer bonds may be left out.", "The remaining notes are on the crystal's structure and ground state.", "r²SCAN puts Cu's and Ag's filled d levels too high, so such a compound's gap is typically 0.6 to 1.1 eV too narrow, and can close."], "caution": "Some of these results are doubtful; see the notes after them.", "values": {"host_band_gap_eV": 2.66, "stable_charges": [2, 0], "further_charges_may_be_stable": true, "transition_levels": [{"charges": "+2/0", "above_valence_band_eV": 1.68, "below_conduction_band_eV": 0.98}]}, "structure": {"cell": {"a": 5.67, "c": 9.837}, "sites": [["Ag", "2a", 0, 0, 0], ["Ag", "2c", 0, 0.5, 0.25], ["Be", "2b", 0, 0, 0.5], ["Ge", "2d", 0, 0.5, 0.75], ["S", "8g", 0.194, 0.2426, 0.6193]], "relaxed_in": "r²SCAN", "starting_structure": "a calculated one, made by putting other elements into a structure from the Materials Project or the Crystallography Open Database and relaxing it with the learned potential PET-OMat"}, "ground_state": {"method": "r²SCAN", "program": "our DFT code", "energy_above_hull_meV_per_atom": 0, "magnetic_order": "none"}, "notes_on_the_results": {"notes": ["Charges from +2 to 0 were calculated, in a supercell of 48 atoms whose images lie 10.2 Å apart. There, at one mean-value k-point, away from Γ, VASP relaxed ten defect structures with PBEsol, and then, with r²SCAN, the best at each charge that the defect held. A relaxation stops, often at its first step in the second functional, once it is predicted to gain under 4 meV more in the first or 8 meV in the second, and that gain is counted. One that runs out of steps may have up to 50 meV left. The size correction (after Kumagai and Oba) uses a static permittivity of 8.9 to 9.1 by axis. Of two sites it is on the one that is lowest at a charge of +2, by 0.14 eV in PBEsol. Its other charges were started only there, and on another site its levels may differ.", "VASP then ran HSE06 on three of the defect's structures and on the perfect cell, with the atoms held. Those are the states that were stable in r²SCAN or might become so, and the hybrid hasn't tested any other charge. The valence-band top is the perfect cell's highest level, moved by r²SCAN's step from its k-point to the true top, and the gap of 2.7 eV is HSE06's by our DFT code.", "As the Fermi level rises through the gap, the defect's charge goes from +2 to 0. (+2/0) lies 1.68 eV above the valence-band top and 0.98 eV below the conduction-band bottom. It takes more than one electron at once (negative U), and there the charge +1 lies 0.15 eV higher. No negative state was found to be stable in the gap.", "Counting from the valence-band top, the study from r²SCAN's energies, in the same gap, has (+2/0) at 1.58 eV.", "At a charge of +2, it has 4 S at 2.62 Å, where Ag had 4 S at 2.56 Å. At a charge of 0, it has 4 S at 2.46 to 2.70 Å, where Ag had 4 S at 2.56 Å, and lies 0.8 Å off the site, and one S atom has moved 0.8 Å towards the defect's site.", "The 4f electrons of Er are held in the core, so any band edge, level or trapping that they would bring is left out. No run was made at a negative charge, since the search stops where PBEsol shows no level of the defect's own for more electrons, so such a state isn't ruled out.", "HSE06 often makes so wide a gap too narrow, by a few tenths of an eV or, in the widest, by over 2 eV, so levels may lie further from one edge or both than is given, and one just inside the true gap may be missed."]}, "run_times": {"this_property": ["Our DFT code, r²SCAN single point (8 atoms, 4×4×4 k-mesh): 5 s on 4 vCPUs (AMD EPYC).", "Our DFT code, HSE06 single point with band energies (8 atoms, 4×4×4 k-mesh, bands at 2 k-points): 28 s on 16 vCPUs (AMD EPYC).", "Our DFT code, r²SCAN single point with band energies (8 atoms, 5×5×5 k-mesh, bands at 4 k-points): 7 s on 4 vCPUs (AMD EPYC).", "Our DFT code, r²SCAN DFPT Γ-point phonons, permittivity and Born charges with their ground state (8 atoms, 5×5×5 k-mesh, further k-points of its own for the field's response): 27 s on 16 vCPUs (AMD EPYC).", "pydefect, finite-size charge corrections, 17 runs: 2 to 4 s each on 4 vCPUs, summing to 43 s.", "Its runs, timed or not, include those on the perfect crystal, and the semilocal search for the defect's structures."]}}